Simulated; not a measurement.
{"formula": "Sr3Ga3TaSi2O14", "space_group": "P321", "property": "Seebeck coefficient against doping and temperature", "of": {"carriers": "electrons"}, "method": {"name": "Boltzmann equation at a constant relaxation time, on HSE06's bands with spin–orbit coupling, as our own script fitted them to its levels and r²SCAN's", "program": "The DFT code and BoltzTraP2 26.3.1"}, "notes": ["BoltzTraP2 interpolated the bands from 71 k-points that symmetry leaves distinct, and misses further points near the edges by about 2 meV.", "Each mass is that of one parabolic band with as many electrons and the same conductivity or Seebeck coefficient.", "The values without an axis are for grains of all orientations side by side.", "While one sign of carrier conducts, the coefficient depends on how the relaxation time changes with energy, and not on its length. The second set of values has scattering in proportion to the density of states, which in doped crystals missed measurements by more, nearly always falling short, and sometimes had the wrong sign.", "The highest power factor is sought among the dopings of 10¹⁷ to 10²¹ per cm³ that give the coefficient the carriers' own sign, and leave the Fermi level within 0.5 eV of the gap.", "Doping only moves the Fermi level in the static crystal's bands, which is crude at 10²¹ per cm³. Phonon drag and polarons are left out, and whether the crystal can be so doped or so heated isn't calculated.", "The remaining notes are on the crystal's structure and ground state.", "In a wide-gap oxide of Ti, V, Nb, Ta, Mo or W, the gap in r²SCAN is typically 0 to 15% below the measured edge of absorption, by our tests."], "caution": "Some of these results are doubtful; see the notes after them.", "values": {"net_doping_per_cm3": [1e+18, 1e+19, 1e+20, 1e+21], "seebeck_coefficient_microvolt_per_K": {"300 K": [-443, -250, -96, -36], "600 K": [-549, -353, -176, -63], "900 K": [-617, -420, -233, -84]}, "seebeck_coefficient_with_scattering_by_density_of_states_microvolt_per_K": {"300 K": [-384, -194, -46, -28], "600 K": [-475, -279, -100, -10], "900 K": [-535, -338, -150, -16]}, "seebeck_coefficient_by_axis_microvolt_per_K": {"a": {"300 K": [-436, -242, -82, 36], "600 K": [-520, -323, -137, 23], "900 K": [-569, -371, -178, -1]}, "c": {"300 K": [-450, -257, -105, -48], "600 K": [-567, -372, -197, -77], "900 K": [-641, -444, -257, -99]}}, "conductivity_over_relaxation_time_1e18_per_ohm_m_s": {"300 K": [0.042, 0.42, 3.7, 21], "600 K": [0.036, 0.35, 3.2, 19], "900 K": [0.028, 0.28, 2.6, 16]}, "conductivity_over_relaxation_time_by_axis_1e18_per_ohm_m_s": {"a": {"300 K": [0.028, 0.28, 2.3, 4.3], "600 K": [0.021, 0.21, 1.7, 4.1], "900 K": [0.014, 0.14, 1.2, 3.7]}, "c": {"300 K": [0.07, 0.7, 6.6, 54], "600 K": [0.065, 0.65, 6.2, 49], "900 K": [0.057, 0.57, 5.5, 42]}}, "fermi_level_above_the_conduction_band_bottom_eV": {"300 K": [-0.07, 0.0, 0.1, 0.31], "600 K": [-0.2, -0.08, 0.07, 0.3], "900 K": [-0.36, -0.18, 0.01, 0.27]}, "conductivity_mass_in_electron_masses": {"300 K": [0.67, 0.67, 0.76, 1.4], "600 K": [0.79, 0.8, 0.88, 1.5], "900 K": [1.0, 1.0, 1.1, 1.7]}, "seebeck_mass_in_electron_masses": {"300 K": [0.68, 0.68, 0.74, 1.2], "600 K": [0.77, 0.77, 0.83, 1.1], "900 K": [0.87, 0.88, 0.91, 0.98]}, "highest_power_factor_over_relaxation_time_1e10_W_per_m_K2_s": {"300 K": 3.5, "600 K": 11, "900 K": 17}, "doping_at_that_power_factor_per_cm3": {"300 K": 5e+19, "600 K": 3e+20, "900 K": 3e+20}, "seebeck_coefficient_at_that_power_factor_microvolt_per_K": {"300 K": -129, "600 K": -119, "900 K": -156}, "gap_of_these_bands_eV": 5.79}, "structure": {"cell": {"a": 8.306, "c": 5.079}, "sites": [["Sr", "3e", 0.4282, 0, 0], ["Ga", "3f", 0.7457, 0, 0.5], ["Ta", "1a", 0, 0, 0], ["Si", "2d", "1/3", "2/3", 0.5357], ["O", "2d", "1/3", "2/3", 0.2214], ["O", "6g", 0.0949, 0.2218, 0.2311], ["O", "6g", 0.167, 0.6927, 0.6692]], "relaxed_in": "r²SCAN", "starting_structure": "a measured one from the Crystallography Open Database"}, "ground_state": {"method": "r²SCAN", "program": "dft", "energy_above_hull_meV_per_atom": 0, "magnetic_order": "none"}, "notes_on_the_results": {"notes": ["The bands are r²SCAN's, corrected by a fit to HSE06's own levels at 36 k-points. Near the edges the fit misses a point that is left out of it by about 2 meV, on average.", "The bands have a gap of 5.79 eV, against a gap of 4.70 eV in r²SCAN with spin–orbit coupling.", "Within 0.3 eV of their bottom, the conduction bands have minima at Γ (one valley)."], "on_the_method": {"known_error": "In our only tests with gaps over 1 eV in r²SCAN, on three oxides and TiCoSb, whose gaps reach 2.2 eV, it fell short of all 14 measured coefficients, typically by a third."}}, "run_times": {"this_property": ["r²SCAN+SOC single point with band energies, 4 runs (23 atoms, 36 k-points): from 25 s (bands at 6 k-points) to 88 s (bands at 58 k-points) on 16 vCPUs (AMD EPYC), summing to 3.6 min.", "Gaussian-process model of a hybrid's correction to the bands, 3 runs: 1 to 3 s each on 4 vCPUs, summing to 6 s.", "HSE06+SOC single point with band energies, 3 runs (23 atoms, 16 k-points, light settings): from 2.9 min (bands at 9 k-points) to 4.6 min (bands at 12 k-points) on 32 vCPUs (AMD EPYC), summing to 10 min.", "BoltzTraP2, band interpolation and Boltzmann transport (23 atoms, 38 bands, 71 irreducible k-points): 14 s on 4 vCPUs (AMD EPYC).", "BoltzTraP2, band interpolation and search for valleys (23 atoms, 38 bands, 71 irreducible k-points): 4 s on 4 vCPUs (AMD EPYC).", "Together these used 6.6 vCPU-hours."]}}